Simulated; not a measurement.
{"formula": "Co2MnGe", "space_group": "Fm-3m", "property": "a calculation that gave no result", "of": "relaxed structure and ground state", "method": {"name": "r²SCAN", "program": "ABINIT 10.8.3", "in_general": "The crystal is relaxed with density functional theory in ABINIT, a plane-wave PAW code, using r²SCAN, a meta-GGA functional, with spin. DFT starts from a learned potential's guess (PET-MAD or PET-OMat) where that lies near the starting structure, and from the starting structure too where the guess goes far. A few collinear magnetic orders are tried wherever a moment survives, and the relaxation keeps the starting symmetry unless such an order lowers it. All this is at 0 K, for perfectly ordered crystals, without zero-point energy, spin–orbit coupling, a Hubbard U or long-range dispersion forces. ABINIT's PAW files are the JTH set, which was made with PBE."}, "notes": ["Its times may leave out other runs that it had begun."], "structure": {"relaxed_in": null, "starting_structure": "a calculated one from the Materials Project", "before_relaxation": {"space_group": "Fm-3m", "cell": {"a": 5.686}, "sites": [["Co", "8c", 0.25, 0.25, 0.25], ["Mn", "4a", 0, 0, 0], ["Ge", "4b", 0.5, 0.5, 0.5]]}}, "notes_on_the_results": {"notes": ["The electrons settled in another state when the bands were calculated."]}, "run_times": {"this_calculation": ["ABINIT, r²SCAN single point, 29 runs: from 81 s (4 atoms, 5×5×5 k-mesh, spin-polarised, light settings) to 2.3 h (8 atoms, 256 k-points, spin-polarised, light settings) on 16 vCPUs, summing to 10 h.", "The learned potential PET-OMat, finite-difference Hessian to precondition DFT's relaxation, 14 runs: from 7 s (8 atoms) to 15 s (4 atoms) on 4 vCPUs, summing to 2.3 min.", "ABINIT, r²SCAN relaxation, 14 runs (spin-polarised): from 4.6 min (4 atoms, 7×7×7 k-mesh, 3 steps) to 56 min (8 atoms, 216 k-points, 6 steps) on 16 vCPUs, summing to 6.4 h.", "ABINIT, r²SCAN single point, with its SCF unconverged, 2 runs (4 atoms, 8×8×8 k-mesh, spin-polarised, light settings): 41 to 42 min each on 16 vCPUs (AMD EPYC).", "ABINIT, check of an input that wasn't run, unfinished: 2 s on 16 vCPUs (AMD EPYC).", "ABINIT, r²SCAN single point with band energies, 3 runs (4 atoms, 13×13×13 k-mesh, bands at 96 k-points, spin-polarised): 11 to 12 min each on 16 vCPUs (AMD EPYC), summing to 36 min.", "Together these used 302 vCPU-hours."]}}